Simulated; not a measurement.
{"step": "Al(EtCp)I* → AlI* + (EtCp)*", "abbreviations": {"EtCp": "ethylcyclopentadienyl, C7H9"}, "face": "NiAl(100)", "about": "Part of a network of reactions for the thermal atomic layer deposition of NiAl on itself. The slab was cut from the crystal at rev-vdW-DF2's lattice (a = 2.881 Å), and is 8.6 Å thick, with its lowest 57% of atoms held and Al outermost. In rev-vdW-DF2 its surface energy is 26% above that of the lowest face that was tried, (110), at chemical potentials midway between those of the film's equilibria with its two neighbouring solids. In rev-vdW-DF2's tests of this slab with Cl, CO and an adatom, a finer k-mesh than the energies' moved an energy of adsorption by up to 0.02 eV (1.4%), a wider cell (where the site was the same) by 0.007 eV (0.4%), and more held layers by 0.03 eV (1.9%), where the percentages are of those energies' mean size.", "method": "Plane-wave PAW DFT in our DFT code. rev-vdW-DF2 made the structures and vibrations, from starts that learned potentials proposed, and r²SCAN+rVV10, optB88-vdW and RPBE are single points on those structures. optB88-vdW is close kin to rev-vdW-DF2, so their agreement shows little, and RPBE has no dispersion, so it binds large fragments too weakly. A star marks what is adsorbed. Each fragment is alone in its cell on a clean face, where a film that grows is crowded and rough. Energies are electronic, with no zero-point energy unless they say so. The slab is Al48Ni36, with its lowest 48 atoms held, in a cell of 1.00 nm² by 27.5 Å, with a dipole correction. Its k-mesh is 2×2 shifted for structures and 3×3 shifted for energies, which are extrapolated from a Gaussian smearing of 0.2 eV. Each energy had a search for lower electronic states. rev-vdW-DF2's also tested for a magnet, and the other methods have spin only where it found one. Wavenumbers are with the slab held still, so by the reduced mass the stretch of a bond to one of its atoms is too low, by up to about half where that atom is much the lighter. Reactants and products are each at their lowest found, and apart, from runs that aren't among those timed here. Atoms count as bonded within 1.22 times the sum of their covalent radii plus 0.1 Å, and hollows of different stacking aren't told apart.", "search": "The learned potential PET-MAD began 32 scans, and refined the lowest, which it also tried at 24 other places. Another learned potential climbed from 32 copies of the lowest tops. A second search began from a low pose of Al(EtCp)I* that DFT had relaxed. DFT tried 4 of the lowest paths, and a lower one may exist. Moves between sites and conformers are taken to be faster than the step. One calculator jumped between all these structures, which is the likely cause of any warning on its trajectory's energy.", "known_errors": ["Against 15 barriers of small molecules on Ru, Rh, Ir and NiAl, derived from measurements (three are those of functionals that match molecular beams, one of them RPBE), the mean absolute error was 0.41 eV (46% of the mean size) in rev-vdW-DF2, 0.50 (55%) in r²SCAN+rVV10, 0.35 (39%) in optB88-vdW and 0.16 (18%) in RPBE. On average rev-vdW-DF2 put the 7 from the gas 0.56 eV (77%) too low, the 5 splittings on the surface 0.29 eV (31%) too low and the 3 recombinations 0.28 eV (22%) too high. In rev-vdW-DF2, 29 differences between them of over 0.2 eV (0.87 on average) were 58% off, and 86% had the right sign. So rev-vdW-DF2 missed our pass mark (0.2 eV and 25%, with differences under 50% off and 85% right in sign). RPBE met it. Trends between faces are barely tested. No measured case had a halogen, a precursor or a large ligand, or was on Mo or a silicide.", "In all 26 whole reactions that were checked against tabulated enthalpies (of metal halides, carbonyls and RuO₄), all four methods put the way from the gaseous precursor to the film too far uphill, by a mean 1.6 to 1.9 eV a molecule (47% to 57% of the mean size). Their spread doesn't show this error, and how it's shared among the steps is unknown.", "A random 162 steps were searched again on PET-MAD alone, about three times as hard and from another seed. In rev-vdW-DF2 its top was over 0.1 eV lower (about 14% of a typical barrier) in 24, and that much higher in 11. Only 10 of the lower ones were converged saddles that lead to the products, and those were at most 0.5 eV lower.", "As a test of the program alone, VASP made r²SCAN+rVV10 single points on the same structures for 1099 steps of smaller fragments without spin. Its barriers differed from our DFT code's by a mean 0.004 eV (0.6% of their mean size), and by at most 0.03."], "outcome": "The top is a saddle that was converged on DFT's forces, with a negative curvature along its mode. DFT relaxations from its two sides gave the structures before and after it. Those could stop at 0.05 eV/Å, so either may be a shelf and no true minimum.", "top_above_the_reactants_eV": {"rev-vdW-DF2": 0.56, "r²SCAN+rVV10": 0.52, "optB88-vdW": 0.58, "RPBE": 0.23, "range": "0.35 eV, 74% of their mean size (0.06 eV without RPBE)"}, "reaction_energy_eV": {"rev-vdW-DF2": -0.92, "r²SCAN+rVV10": -1.04, "optB88-vdW": -0.94, "RPBE": -1.46, "range": "0.54 eV, 50% of their mean size (0.12 eV without RPBE)", "signs": "agree"}, "rates": {"about": "By transition-state theory, at kT/h over the highest in free energy of the top and the two sides, with no tunnelling, diffusion or count of equivalent paths. Where two fragments meet, a constant is per site, and is to be multiplied by both coverages. The adsorbate's atoms vibrate harmonically on a rigid slab, with imaginary modes and those under 50 cm⁻¹ raised to that, which understates the entropy of what is loosely bound.", "°C": [200, 300, 400], "forward": {"rev-vdW-DF2_zero_point_change_to_the_top_eV": -0.02, "rev-vdW-DF2_prefactor_over_the_top_at_300_°C_per_s": "9.4e+13", "log10_rate_constant_per_s": {"rev-vdW-DF2": [8.1, 9.2, 10.0], "r²SCAN+rVV10": [8.6, 9.6, 10.3], "optB88-vdW": [7.9, 9.0, 9.8], "RPBE": [11.7, 12.2, 12.5], "range": [3.8, 3.2, 2.7], "range_without_RPBE": [0.7, 0.6, 0.5]}}, "backward": {"rev-vdW-DF2_zero_point_change_to_the_top_eV": -0.04, "rev-vdW-DF2_prefactor_over_the_top_at_300_°C_per_s": "2.7e+13", "log10_rate_constant_per_s": {"rev-vdW-DF2": [-2.0, 0.7, 2.7], "r²SCAN+rVV10": [-2.8, 0.1, 2.1], "optB88-vdW": [-2.4, 0.4, 2.4], "RPBE": [-4.2, -1.1, 1.1], "range": [2.2, 1.8, 1.6], "range_without_RPBE": [0.8, 0.6, 0.6]}}}, "in_rev-vdW-DF2": {"apart": {"Al(EtCp)I*": "Al to 3 Al; C to 1 Al (×4); I to 1 Al", "AlI*": "Al to 4 Al", "(EtCp)*": "C to 1 Al (×4)"}, "along_the_path": {"before": {"eV_against_the_top_on_the_structures_mesh": -0.03, "parting_Al1–C10_Å": 2.15, "bonded": "Al to 2 Al; C to 1 Al (×2); I to 1 Al"}, "top": {"eV_against_the_top_on_the_structures_mesh": 0.0, "parting_Al1–C10_Å": 2.2, "bonded": "Al to 2 Al; C to 1 Al (×2); I to 1 Al"}, "after": {"eV_against_the_top_on_the_structures_mesh": -0.58, "parting_Al1–C10_Å": 3.44, "bonded": "Al to 4 Al; C to 1 Al (×2)"}}, "at_the_top": {"bonds_to_the_slab_Å": {"Al1–Al(s)": [2.52, 2.54], "C14–Al(s)": [2.11], "C16–Al(s)": [2.21], "I18–Al(s)": [2.91]}, "own_bonds_Å": {"C2–C6": 1.53, "C6–C9": 1.49, "Al1–C10": 2.2, "C9–C10": 1.42, "Al1–C12": 2.45, "C10–C12": 1.44, "C12–C14": 1.47, "C9–C16": 1.43, "C14–C16": 1.52, "Al1–I18": 2.71}, "bader_charge_e": -1.7, "bader_charges_e": {"Al1": 0.33, "C2": 0.03, "C6": 0.04, "C9": -0.02, "C10": -0.37, "C12": -0.17, "C14": -0.51, "C16": -0.46, "I18": -0.75}, "work_function_eV": {"clean": 4.22, "with_it": 3.49}, "largest_move_of_a_slab_atom_Å": 0.17, "wavenumbers_cm-1": "78i 31 40 47 60 70 83 121 139 179 208 221 248 271 308 347 428 521 573 593 669 705 745 769 781 815 892 910 942 980 1023 1040 1051 1118 1164 1229 1240 1278 1312 1348 1365 1376 1426 1448 1452 2798 2868 2917 2936 2938 2998 3018 3064 3110", "structure_Å": "Al1 0.00 0.00 1.97; C2 2.53 1.85 4.44; H3 1.58 2.16 3.96; H4 3.09 2.76 4.67; H5 2.29 1.35 5.39; C6 3.33 0.95 3.51; H7 4.31 0.70 3.96; H8 3.59 1.51 2.59; C9 2.67 -0.32 3.10; C10 1.38 -0.76 3.51; H11 0.81 -0.32 4.34; C12 1.08 -2.01 2.88; H13 0.24 -2.66 3.14; C14 2.24 -2.44 2.09; H15 2.64 -3.42 2.42; C16 3.21 -1.28 2.19; H17 4.29 -1.51 2.28; I18 -2.53 0.30 2.90; Al(s) -0.50 -1.43 -0.07; Al(s) 1.07 1.10 -0.03; Al(s) 1.92 -2.96 0.07; Al(s) 3.46 -0.57 0.11; Al(s) -2.88 0.19 0.01"}}, "doubts": ["Some of these results are doubtful; see the notes after them."], "notes_on_the_results": {"doubts": ["Al(EtCp)I* has a ring that lies on the slab, and holds its Al by only one carbon, so it's well on the way to splitting."]}, "run_times": ["a search for a fragment's poses with the learned potential PET-MAD (102 atoms): 656 s on 16 vCPUs (AMD EPYC).", "a search for a step's saddles with the learned potential PET-MAD, 2 runs (102 atoms): 2,128 to 2,173 s each on 16 vCPUs (AMD EPYC, Intel Xeon).", "rev-vdW-DF2 search for a saddle and its ends in our DFT code, with the learned potential PET-MAD choosing the steps, 3 runs (102 atoms): 245 to 3,385 s each on 16 vCPUs (AMD EPYC, Intel Xeon).", "rev-vdW-DF2 relaxation of a slab in our DFT code (84 atoms): 53 s on 16 vCPUs (Intel Xeon).", "rev-vdW-DF2 single point on a slab in our DFT code, with a search for lower electronic states, 3 runs (84 to 102 atoms): 37 to 339 s each on 16 vCPUs (AMD EPYC, Intel Xeon).", "r²SCAN+rVV10 single point on a slab in our DFT code, with a search for lower electronic states, 2 runs (84 to 102 atoms): 130 to 204 s each on 16 vCPUs (AMD EPYC, Intel Xeon).", "optB88-vdW single point on a slab in our DFT code, with a search for lower electronic states, 2 runs (84 to 102 atoms): 73 to 173 s each on 16 vCPUs (Intel Xeon).", "RPBE single point on a slab in our DFT code, with a search for lower electronic states, 2 runs (84 to 102 atoms): 35 to 44 s each on 16 vCPUs (AMD EPYC, Intel Xeon).", "searches for saddles and their ends with a learned potential, and not DFT (102 atoms): 22 s on one shared H100.", "rev-vdW-DF2 force constants of an adsorbate by finite differences in our DFT code, 3 runs (102 atoms): 531 to 577 s each on 16 vCPUs (AMD EPYC)."]}